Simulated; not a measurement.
{"formula": "PmAcS3", "space_group": "Pnma", "property": "refractive index and optical absorption", "method": {"name": "r²SCAN+rVV10 by independent particles, moved to HSE06's gap, without excitons, local fields, phonons or spin–orbit coupling", "program": "our DFT code", "known_error": "We have no test with 4f electrons held in the core, and in our tests on 54 other crystals with direct gaps over 1.2 eV, it missed the refractive index measured below the gap by 3% on average."}, "notes": ["The 4f electrons of Pm are held in the core, so every transition from or to them is missing, and the real crystal can absorb light below these onsets.", "The onsets share the error of HSE06's gap. In our tests on six semiconductors with 4f electrons in the core, HSE06's gap was narrower than the measured one, mostly an edge of absorption, by 0.35 eV on average and by up to 0.6.", "The remaining notes are on the crystal's structure and ground state.", "Pm is calculated as trivalent, with its 4f electrons held in the core, so their moment and levels are left out. Its PAW file is pslibrary's, regenerated with an added f projector that was set by agreement with VASP.", "The gap in r²SCAN+rVV10 is typically 20 to 30% too narrow, by our tests.", "The ground state's values with spin–orbit coupling are our DFT code's without it, plus the changes that VASP finds in r²SCAN, since our DFT code can't add it with our PAW files that hold 4f electrons in the core."], "caution": "Some of these results are doubtful; see the notes after them.", "values": {"refractive_index_at_long_wavelengths": 2.52, "electronic_permittivity": 6.36, "refractive_index_at_589_nm": 2.69, "refractive_index_at_589_nm_by_polarisation": {"along a": 2.67, "along b": 2.7, "along c": 2.71}, "birefringence_at_long_wavelengths": 0.034, "birefringence_at_589_nm": 0.047, "abbe_number": null, "onset_of_direct_absorption_at_1_per_μm_eV": 2.67, "onset_above_band_gap_eV": 0.84, "onset_of_direct_absorption_at_10_per_μm_eV": 3.32, "direct_absorption_at_589_nm_per_μm": 0.01, "efficiency_of_an_ideal_solar_cell_0.5_μm_thick_by_direct_absorption_percent": 8.6}, "structure": {"cell": {"a": 7.628, "b": 4.199, "c": 15.85}, "sites": [["Pm", "4c", 0.2301, 0.25, 0.0445], ["Ac", "4c", 0.3569, 0.25, 0.801], ["S", "4c", 0.1281, 0.25, 0.4416], ["S", "4c", 0.3492, 0.25, 0.2149], ["S", "4c", 0.4879, 0.25, 0.6047]], "relaxed_in": "r²SCAN+rVV10", "starting_structure": "a calculated one from the Alexandria database"}, "ground_state": {"method": "r²SCAN+rVV10", "program": "our DFT code", "energy_above_hull_meV_per_atom": 0, "magnetic_order_without_4f_moments": "none"}, "notes_on_the_results": {"notes": ["Every transition is moved up by 0.48 eV, which makes the least direct gap 1.83 eV, as in HSE06. That is also its band gap.", "The transition across r²SCAN+rVV10's least direct gap, at Γ, is forbidden or nearly so: its Kane energy 2|p|²/m is under 0.01 eV. The first transition at that point whose mean Kane energy is 1 eV or more lies 1.53 eV higher.", "Direct absorption that is under 1 per μm, but can still matter in a thick piece, begins at the least direct gap of 1.83 eV.", "Some polarisation reaches 1 per μm at 2.56 eV, and at 2.78 eV all of them do, a spread of 0.22 eV. By axis, it is first reached at 2.73 eV along a, 2.78 eV along b and 2.56 eV along c.", "Up to 9 eV, the mean ε₂, smoothed by 0.1 eV, has a peak of 11 at 6.1 eV.", "Light of 589 nm lies above the direct gap, so the index there is the real part of a complex one, which we haven't tested and which can change fast with the wavelength. The mean index rises by 0.1568 from 656 to 486 nm, for an Abbe number of 10.8, which doesn't count, since the crystal absorbs at or near those wavelengths.", "Sunlight (AM1.5G) offers 18.8 mA/cm² above the band gap of 1.83 eV, of which a film 500 nm thick on a mirror, with no reflection at its front, absorbs 6.2. With only the radiative loss of a perfect absorber with that gap, a film's efficiency would be 8.6%.", "Spin–orbit coupling, which is left out, narrows the least direct gap by an estimated 0.05 eV, and may move the onsets by as much."]}, "run_times": {"this_property": ["Our DFT code, HSE06 single point with band energies (20 atoms, 18 k-points, bands at 4 k-points): 18 min on 32 vCPUs (Intel Xeon).", "Our DFT code, r²SCAN+rVV10 single point with independent-particle optics (20 atoms, 36 k-points, 160 empty bands, k·p interpolation between the k-points): 9.8 min on 16 vCPUs (Intel Xeon).", "Our DFT code, r²SCAN+rVV10 single point with independent-particle optics (20 atoms, 36 k-points, 1 k-point for the optics, 98 empty bands): 83 s on 4 vCPUs (Intel Xeon).", "Together these used 12 vCPU-hours."]}}